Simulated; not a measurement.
{"material": "amorphous Zr₁O₁.₇₁N₀.₁₉ on monolayer WSe₂", "family": "amorphous insulators on monolayer channels", "design": {"channel": "WSe2", "host": "Zr", "guest": null, "share": 0.4, "nitrogen": 0.1}, "what": "one periodic stack of amorphous Zr₁O₁.₇₁N₀.₁₉ and monolayer WSe₂, with two interfaces", "formula": "W12Zr41H8N8O74Se24", "method": "A stack is periodic, with one perfect trigonal prismatic sheet of 12 formula units between the two faces of a film of the insulator. The film was melted and quenched alone by the learned potential PET-MAD, with every mass set to 25 u, and four hydrogens on each face, which extra anions balance (two H₂O in an oxide). Restraints kept it within 21 Å, the anions apart, and each hydrogen on an anion near its face. That potential, with D3's dispersion, laid the sheet on the film and set the stack's height. Then r²SCAN+rVV10 relaxed its atoms for up to about eight steps at Γ, and r²SCAN at one other k-point lined up the sheet and the film's middle by the potentials at their atoms. The insulator's edges are medians over 6 cells of the glass alone, which PET-MAD quenched and r²SCAN relaxed. They are from PBE0 with 1/ε∞ of exact exchange, in one snapshot of PET-MAD's zero-point and 300 K vibrations. The sheet is cut from the 2H crystal, as r²SCAN+rVV10 relaxes that. Its edges are the free sheet's in HSE06, each moved as spin–orbit coupling moves r²SCAN's. The code is our DFT code, but for the crystal, the spin–orbit shifts and the glass's ε∞, which are VASP's.", "check_against_measurements": {"summary": "This method failed its check, against 20 barriers for holes by photoemission on MoS₂ and WS₂ of one or more layers. A change of insulator was 1.31 eV off (root mean square), where 0.5 was allowed and predicting no change gives 1.28. The values were 1.0 eV off, and the worst, one each of TiO₂ and ZnO, 2.5 eV. Three changes of channel on silica were 0.95 eV off, against 0.57. Six conduction edges by internal photoemission were from 0.4 eV too low to 1.4 eV too high. These figures are from before hydrogen was tethered to the anions in the melt. The channel's gap, which the barrier for electrons subtracts, is unchecked, as are the density, the permittivity and the bonds.", "properties": {}}, "caveats": ["The barriers rest on the dipoles of the film's faces, which the potential and the assumed amount of hydrogen set, and the standard errors leave that out. The potential feels no long-range field, and nothing keeps a film unpolarised. So a stack's barriers are for the film's middle, between faces whose own can differ by 2 eV. An insulator that is grown on a sheet may meet it quite differently, and its screening of the sheet's gap isn't included.", "A stack has a gap if r²SCAN gives it over 0.3 eV at its one k-point. The others are averaged in, and the mean is unsound if they are the majority.", "By our own rule, a cell is partly crystallised if its cations' strongest Bragg peak is over half a perfect crystal's. Glassy ones have 0.15 to 0.4 of it, and some lie between.", "The hybrid's gaps of these glasses can miss those of real films by about 2 eV either way. Silica's is 9.9 eV against a measured 8.9 (Afanas'ev and Stesmans, 2000).", "The quick quench leaves defects in some films, such as molecules of water, or silicon with under four anions."], "this_stack": {"electron_barrier_ev": 0.517, "hole_barrier_ev": 2.456, "r2scan_gap_at_one_k_point_ev": 2.143}, "mean_of_all_stacks": {"electron_barrier_ev": 0.784, "hole_barrier_ev": 2.19, "percent_with_a_gap": 100.0}, "partly_crystallised": false, "strongest_bragg_peak_of_the_cations": 0.31, "closest_pair_across_without_hydrogen": {"atoms": "Se–O", "angstrom": 3.12}, "hydrogens_on_no_anion": 0, "oxygens_with_two_or_more_hydrogens": 0, "quench_ps": 14.1, "structure_from_learned_potential": {"lattice_angstrom": [[11.424, 0.0, 0.0], [-5.712, 9.894, 0.0], [0.0, 0.0, 25.719]], "sites_fractional": [["W", 0.1711, 0.6624, 0.0615], ["Se", 0.8375, 0.3276, 0.9975], ["Se", 0.8371, 0.328, 0.1259], ["W", 0.3374, 0.996, 0.0607], ["Se", 0.0043, 0.6625, 0.9974], ["Se", 0.0038, 0.6621, 0.1259], ["W", 0.1702, 0.1611, 0.061], ["Se", 0.8371, 0.8282, 0.9967], ["Se", 0.8369, 0.8286, 0.126], ["W", 0.3372, 0.4949, 0.0611], ["Se", 0.004, 0.1613, 0.9963], ["Se", 0.004, 0.1615, 0.1261], ["W", 0.504, 0.8286, 0.0611], ["Se", 0.1702, 0.4952, 0.9968], ["Se", 0.17, 0.4941, 0.1253], ["W", 0.5035, 0.3275, 0.061], ["Se", 0.1702, 0.9951, 0.996], ["Se", 0.1711, 0.9955, 0.126], ["W", 0.6705, 0.6618, 0.0615], ["Se", 0.3372, 0.3283, 0.9965], ["Se", 0.337, 0.3281, 0.1256], ["W", 0.8379, 0.9954, 0.0613], ["Se", 0.5043, 0.6617, 0.9967], ["Se", 0.5035, 0.6618, 0.1259], ["W", 0.6697, 0.1612, 0.0613], ["Se", 0.3371, 0.8282, 0.9964], ["Se", 0.3382, 0.83, 0.1253], ["W", 0.8367, 0.4947, 0.0616], ["Se", 0.5043, 0.162, 0.9961], ["Se", 0.5035, 0.1616, 0.1259], ["W", 0.0042, 0.8298, 0.0614], ["Se", 0.6709, 0.4953, 0.9968], ["Se", 0.6695, 0.4941, 0.1256], ["W", 0.0039, 0.3271, 0.0613], ["Se", 0.6708, 0.9949, 0.9966], ["Se", 0.6705, 0.995, 0.1259], ["Zr", 0.8837, 0.4963, 0.3165], ["O", 0.0852, 0.2888, 0.5823], ["N", 0.0672, 0.6781, 0.6989], ["O", 0.5444, 0.6465, 0.7692], ["Zr", 0.5937, 0.4981, 0.7397], ["N", 0.6079, 0.0631, 0.626], ["Zr", 0.4092, 0.1439, 0.8005], ["N", 0.6939, 0.2209, 0.4404], ["O", 0.7139, 0.6494, 0.2337], ["Zr", 0.7043, 0.2957, 0.646], ["O", 0.8498, 0.3212, 0.3526], ["Zr", 0.384, 0.6202, 0.7127], ["O", 0.5824, 0.9612, 0.4082], ["O", 0.5325, 0.3921, 0.4184], ["O", 0.1586, 0.042, 0.6276], ["Zr", 0.6491, 0.0409, 0.4811], ["N", 0.3506, 0.7801, 0.6982], ["O", 0.3655, 0.01, 0.6709], ["O", 0.7337, 0.5405, 0.3333], ["O", 0.1504, 0.4058, 0.3101], ["Zr", 0.1602, 0.6888, 0.3895], ["Zr", 0.5168, 0.4202, 0.5896], ["O", 0.1742, 0.2712, 0.4915], ["O", 0.7334, 0.8767, 0.5861], ["O", 0.1989, 0.0124, 0.7353], ["O", 0.862, 0.2502, 0.6589], ["O", 0.8374, 0.469, 0.2422], ["O", 0.4671, 0.6658, 0.2826], ["Zr", 0.7892, 0.0733, 0.6059], ["Zr", 0.5698, 0.2827, 0.4785], ["Zr", 0.4213, 0.0207, 0.5903], ["Zr", 0.3359, 0.7239, 0.52], ["O", 0.875, 0.469, 0.6204], ["O", 0.8682, 0.4922, 0.8921], ["O", 0.8001, 0.1399, 0.5358], ["O", 0.4371, 0.2883, 0.7439], ["O", 0.6377, 0.9844, 0.3114], ["O", 0.2307, 0.006, 0.54], ["O", 0.7788, 0.9483, 0.4705], ["O", 0.1645, 0.2059, 0.7017], ["O", 0.0271, 0.7036, 0.5897], ["O", 0.8572, 0.7418, 0.5284], ["O", 0.5366, 0.8327, 0.5081], ["Zr", 0.0782, 0.2986, 0.6637], ["O", 0.2654, 0.5536, 0.7739], ["Zr", 0.976, 0.0886, 0.4667], ["O", 0.6484, 0.1938, 0.7185], ["O", 0.9684, 0.2664, 0.4541], ["Zr", 0.8816, 0.6247, 0.6661], ["O", 0.085, 0.6183, 0.3147], ["Zr", 0.0443, 0.9565, 0.3657], ["O", 0.0986, 0.4892, 0.4145], ["O", 0.1034, 0.0152, 0.45], ["O", 0.6019, 0.8174, 0.6848], ["Zr", 0.5875, 0.579, 0.2942], ["O", 0.7277, 0.5797, 0.6074], ["N", 0.4191, 0.3252, 0.5221], ["O", 0.5485, 0.6187, 0.569], ["O", 0.3181, 0.3083, 0.6186], ["Zr", 0.8823, 0.3989, 0.4368], ["Zr", 0.5411, 0.8124, 0.3497], ["O", 0.1599, 0.8681, 0.3905], ["O", 0.5946, 0.6173, 0.4632], ["O", 0.2223, 0.1094, 0.3403], ["O", 0.884, 0.4196, 0.7706], ["O", 0.9244, 0.5743, 0.3964], ["Zr", 0.1843, 0.6696, 0.6314], ["Zr", 0.3247, 0.1754, 0.6782], ["O", 0.1555, 0.7081, 0.7963], ["Zr", 0.5323, 0.9749, 0.7013], ["N", 0.3358, 0.7249, 0.3567], ["Zr", 0.6668, 0.7147, 0.6341], ["O", 0.6232, 0.6871, 0.3618], ["Zr", 0.8457, 0.5432, 0.5468], ["O", 0.4972, 0.5378, 0.6705], ["O", 0.3028, 0.5378, 0.489], ["N", 0.187, 0.5089, 0.6739], ["O", 0.6615, 0.3588, 0.558], ["O", 0.9991, 0.1151, 0.3849], ["O", 0.2673, 0.0805, 0.8521], ["O", 0.7867, 0.2155, 0.8309], ["O", 0.2355, 0.6648, 0.2227], ["O", 0.0072, 0.0374, 0.5428], ["Zr", 0.0232, 0.8806, 0.5741], ["O", 0.5335, 0.1861, 0.3362], ["Zr", 0.2119, 0.192, 0.5569], ["O", 0.4199, 0.985, 0.7721], ["Zr", 0.6604, 0.1349, 0.3589], ["Zr", 0.7599, 0.4003, 0.8314], ["Zr", 0.2639, 0.6021, 0.2908], ["O", 0.7564, 0.4829, 0.4713], ["O", 0.9561, 0.4625, 0.5115], ["O", 0.9249, 0.0728, 0.6601], ["Zr", 0.1033, 0.4024, 0.5179], ["O", 0.7468, 0.6882, 0.7082], ["Zr", 0.1072, 0.3267, 0.3791], ["O", 0.7138, 0.4485, 0.6951], ["Zr", 0.0231, 0.9967, 0.6982], ["Zr", 0.2517, 0.973, 0.4591], ["O", 0.5698, 0.2461, 0.8409], ["Zr", 0.2341, 0.8509, 0.7355], ["Zr", 0.0901, 0.5221, 0.7468], ["O", 0.2913, 0.3589, 0.3959], ["O", 0.6964, 0.5192, 0.803], ["O", 0.8789, 0.7996, 0.4058], ["O", 0.9612, 0.8732, 0.2961], ["Zr", 0.8197, 0.2131, 0.7512], ["O", 0.2474, 0.7839, 0.4678], ["Zr", 0.3996, 0.4375, 0.4621], ["O", 0.5022, 0.0768, 0.5154], ["O", 0.4544, 0.3887, 0.2996], ["O", 0.9197, 0.8274, 0.6444], ["N", 0.3352, 0.8243, 0.5863], ["Zr", 0.7438, 0.6132, 0.4073], ["O", 0.0186, 0.3095, 0.7408], ["O", 0.9038, 0.9274, 0.7605], ["O", 0.3986, 0.1404, 0.4327], ["Zr", 0.7066, 0.8275, 0.7516], ["O", 0.6916, 0.0007, 0.7548], ["O", 0.5002, 0.2492, 0.6327], ["O", 0.1831, 0.5683, 0.5652], ["Zr", 0.4052, 0.2525, 0.3563], ["Zr", 0.6839, 0.7712, 0.5126], ["H", 0.1544, 0.6684, 0.2166], ["H", 0.7877, 0.503, 0.2231], ["H", 0.014, 0.9199, 0.2659], ["H", 0.8001, 0.7269, 0.2432], ["H", 0.2139, 0.7132, 0.8243], ["H", 0.7111, 0.1365, 0.8457], ["H", 0.8885, 0.4563, 0.9225], ["H", 0.2371, 0.0665, 0.8875]]}, "structure_after_r2scan": {"lattice_angstrom": [[11.424, 0.0, 0.0], [-5.712, 9.894, 0.0], [0.0, 0.0, 25.719]], "sites_fractional": [["W", 0.1974, 0.662, 0.0579], ["Se", 0.8626, 0.3271, 0.9928], ["Se", 0.8628, 0.3282, 0.1225], ["W", 0.3634, 0.9952, 0.0573], ["Se", 0.0313, 0.6633, 0.9935], ["Se", 0.0293, 0.6617, 0.1223], ["W", 0.1962, 0.1621, 0.0574], ["Se", 0.8626, 0.8283, 0.9926], ["Se", 0.8623, 0.8283, 0.1225], ["W", 0.3628, 0.4949, 0.0572], ["Se", 0.0295, 0.1615, 0.9924], ["Se", 0.0296, 0.1618, 0.1225], ["W", 0.5295, 0.8283, 0.0573], ["Se", 0.196, 0.4953, 0.9924], ["Se", 0.1964, 0.4942, 0.1223], ["W", 0.5293, 0.3278, 0.0572], ["Se", 0.1962, 0.9954, 0.9926], ["Se", 0.1967, 0.9955, 0.1224], ["W", 0.6958, 0.6614, 0.0575], ["Se", 0.3627, 0.3282, 0.9922], ["Se", 0.3632, 0.3287, 0.1223], ["W", 0.8629, 0.9952, 0.0575], ["Se", 0.5296, 0.6617, 0.9924], ["Se", 0.5291, 0.6615, 0.1224], ["W", 0.6957, 0.1614, 0.0575], ["Se", 0.3629, 0.8281, 0.9924], ["Se", 0.364, 0.8293, 0.1225], ["W", 0.8625, 0.4944, 0.0575], ["Se", 0.5296, 0.1615, 0.9922], ["Se", 0.5294, 0.1617, 0.1224], ["W", 0.0293, 0.8292, 0.0576], ["Se", 0.696, 0.4949, 0.9924], ["Se", 0.6956, 0.4941, 0.1219], ["W", 0.0297, 0.328, 0.0574], ["Se", 0.6962, 0.9951, 0.9925], ["Se", 0.6959, 0.9949, 0.1225], ["Zr", 0.8771, 0.499, 0.3171], ["O", 0.0721, 0.2862, 0.5844], ["N", 0.0608, 0.6772, 0.6996], ["O", 0.5339, 0.6398, 0.7706], ["Zr", 0.5847, 0.4945, 0.7417], ["N", 0.6012, 0.0623, 0.6265], ["Zr", 0.4163, 0.1457, 0.8023], ["N", 0.686, 0.2221, 0.4417], ["O", 0.6928, 0.6332, 0.2299], ["Zr", 0.6957, 0.2949, 0.6467], ["O", 0.8423, 0.3223, 0.3534], ["Zr", 0.3754, 0.6172, 0.7136], ["O", 0.5769, 0.9622, 0.409], ["O", 0.5245, 0.3938, 0.4202], ["O", 0.1497, 0.0406, 0.6287], ["Zr", 0.641, 0.041, 0.4819], ["N", 0.3426, 0.7778, 0.6982], ["O", 0.3575, 0.0072, 0.6721], ["O", 0.7247, 0.5414, 0.3338], ["O", 0.1452, 0.4087, 0.3109], ["Zr", 0.1536, 0.6902, 0.3905], ["Zr", 0.5074, 0.4207, 0.5924], ["O", 0.1646, 0.2707, 0.4941], ["O", 0.726, 0.8777, 0.5879], ["O", 0.1872, 0.0062, 0.7347], ["O", 0.8523, 0.2485, 0.6611], ["O", 0.8358, 0.4833, 0.2428], ["O", 0.4604, 0.6682, 0.2842], ["Zr", 0.7863, 0.0761, 0.6064], ["Zr", 0.5622, 0.2839, 0.4802], ["Zr", 0.4146, 0.0224, 0.5915], ["Zr", 0.3287, 0.7239, 0.5209], ["O", 0.868, 0.4679, 0.622], ["O", 0.8916, 0.5071, 0.8857], ["O", 0.7932, 0.1415, 0.5365], ["O", 0.4315, 0.2839, 0.7452], ["O", 0.63, 0.9873, 0.3121], ["O", 0.2231, 0.0075, 0.5414], ["O", 0.772, 0.9504, 0.4723], ["O", 0.1574, 0.2034, 0.7043], ["O", 0.0182, 0.7024, 0.5908], ["O", 0.8482, 0.7399, 0.5303], ["O", 0.5292, 0.833, 0.5097], ["Zr", 0.073, 0.2971, 0.6657], ["O", 0.2587, 0.5534, 0.775], ["Zr", 0.9694, 0.0905, 0.4678], ["O", 0.6373, 0.1909, 0.7198], ["O", 0.9616, 0.2684, 0.4548], ["Zr", 0.8725, 0.6227, 0.6683], ["O", 0.0791, 0.6177, 0.3162], ["Zr", 0.0374, 0.9566, 0.3676], ["O", 0.0901, 0.4906, 0.415], ["O", 0.0979, 0.0178, 0.4519], ["O", 0.5928, 0.8133, 0.6874], ["Zr", 0.5796, 0.5783, 0.2944], ["O", 0.7204, 0.5793, 0.6096], ["N", 0.4112, 0.3262, 0.5241], ["O", 0.543, 0.6198, 0.5707], ["O", 0.3074, 0.3064, 0.6208], ["Zr", 0.8748, 0.4008, 0.4379], ["Zr", 0.5343, 0.8131, 0.3497], ["O", 0.1529, 0.8691, 0.3925], ["O", 0.5862, 0.6195, 0.4642], ["O", 0.2147, 0.1104, 0.3432], ["O", 0.8742, 0.4176, 0.7695], ["O", 0.9147, 0.5751, 0.3968], ["Zr", 0.176, 0.6692, 0.6323], ["Zr", 0.3156, 0.1723, 0.6802], ["O", 0.1418, 0.7053, 0.7973], ["Zr", 0.5245, 0.9721, 0.7016], ["N", 0.329, 0.727, 0.3573], ["Zr", 0.6609, 0.7153, 0.6358], ["O", 0.6168, 0.6881, 0.3623], ["Zr", 0.8375, 0.5433, 0.5484], ["O", 0.4903, 0.5339, 0.671], ["O", 0.2929, 0.5373, 0.49], ["N", 0.1799, 0.5089, 0.6753], ["O", 0.6534, 0.3591, 0.5601], ["O", 0.9908, 0.1152, 0.3863], ["O", 0.2646, 0.0766, 0.8496], ["O", 0.788, 0.2174, 0.8309], ["O", 0.2236, 0.6636, 0.2224], ["O", 0.9983, 0.0352, 0.544], ["Zr", 0.016, 0.8805, 0.576], ["O", 0.5269, 0.1897, 0.3371], ["Zr", 0.2036, 0.1903, 0.5586], ["O", 0.4134, 0.9805, 0.7727], ["Zr", 0.6529, 0.1368, 0.3595], ["Zr", 0.7609, 0.4007, 0.8333], ["Zr", 0.2562, 0.6039, 0.2902], ["O", 0.7482, 0.4829, 0.4727], ["O", 0.9484, 0.4633, 0.5126], ["O", 0.9204, 0.0745, 0.6613], ["Zr", 0.0943, 0.4021, 0.5198], ["O", 0.7375, 0.6854, 0.7102], ["Zr", 0.0978, 0.3279, 0.3794], ["O", 0.7046, 0.4459, 0.696], ["Zr", 0.0143, 0.9943, 0.7], ["Zr", 0.2459, 0.9746, 0.4606], ["O", 0.5716, 0.2436, 0.8452], ["Zr", 0.2263, 0.8491, 0.737], ["Zr", 0.083, 0.5209, 0.7484], ["O", 0.2808, 0.3595, 0.3982], ["O", 0.6873, 0.5113, 0.8041], ["O", 0.8705, 0.8014, 0.4094], ["O", 0.9578, 0.8631, 0.2995], ["Zr", 0.8113, 0.211, 0.7505], ["O", 0.2398, 0.784, 0.469], ["Zr", 0.3916, 0.4392, 0.4636], ["O", 0.4931, 0.0778, 0.516], ["O", 0.4432, 0.3906, 0.3022], ["O", 0.9098, 0.8256, 0.646], ["N", 0.3258, 0.8251, 0.587], ["Zr", 0.7355, 0.6145, 0.408], ["O", 0.0123, 0.3098, 0.7415], ["O", 0.893, 0.9239, 0.7609], ["O", 0.3916, 0.1428, 0.4339], ["Zr", 0.6962, 0.8236, 0.7548], ["O", 0.6847, 0.9994, 0.7551], ["O", 0.4893, 0.2455, 0.6335], ["O", 0.1773, 0.5676, 0.5669], ["Zr", 0.3979, 0.2542, 0.3583], ["Zr", 0.6783, 0.7728, 0.5137], ["H", 0.1443, 0.6699, 0.2151], ["H", 0.7824, 0.5157, 0.2251], ["H", 0.0094, 0.8987, 0.2681], ["H", 0.777, 0.7182, 0.2298], ["H", 0.1876, 0.7109, 0.8294], ["H", 0.7189, 0.14, 0.8491], ["H", 0.9244, 0.5063, 0.92], ["H", 0.2436, 0.0709, 0.8861]]}, "definitions": "The barrier for holes is the channel's valence edge less the insulator's, and that for electrons is the insulator's conduction edge less the channel's. By our own rule, the glass's valence edge passes over one filled level for every 20 anions, which in oxides usually puts it 0.2 to 0.7 eV under the highest, and with nitrogen can put it further. Its conduction edge passes over up to as many empty levels that are spread over fewer than ten atoms.", "run_times": ["r²SCAN and HSE06 on the channel in our DFT code, 2 runs (3 to 12 atoms): 24 to 45 s each on 16 vCPUs (AMD EPYC, Intel Xeon).", "melt, quench and vibrations of the glass with PET-MAD, 6 runs (99 atoms): 1,173 to 2,043 s each on 4 vCPUs (AMD EPYC, Intel Xeon).", "r²SCAN relaxation of the glass in our DFT code, 6 runs (99 atoms): 108 to 392 s each on 16 vCPUs (AMD EPYC).", "levels of the glass in our DFT code, once with HSE06 and twice with dielectric-dependent PBE0, 6 runs (99 atoms): 217 to 528 s each on 16 vCPUs (AMD EPYC, Intel Xeon).", "melt and quench of the film with PET-MAD, 16 runs (131 atoms): 1,052 to 2,752 s each on 4 vCPUs (AMD EPYC, Intel Xeon).", "relaxation of the sheet on the film with PET-MAD and D3, 16 runs (167 atoms): 321 to 885 s each on 4 vCPUs (AMD EPYC, Intel Xeon).", "r²SCAN+rVV10 relaxation of the stack in our DFT code, 16 runs (167 atoms): 103 to 234 s each on 16 vCPUs (AMD EPYC, Intel Xeon)."]}